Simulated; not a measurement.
{"formula": "Bi2SnS4", "space_group": "C2/m", "property": "band gap under pressure", "method": {"name": "r²SCAN+rVV10, from cells of slightly less and more volume with the shape and atoms relaxed, at 0 K", "program": "dft", "known_error": "In our tests of r²SCAN on nine mostly stiff crystals without moments, the gap's dE/d ln V was on average 1.0 eV from the measured one and its dE/dP 7 meV per GPa, though a soft crystal's error per GPa can be many times that."}, "notes": ["The remaining notes are on the crystal's structure and ground state.", "The ground state's two gaps alone don't show whether spin–orbit coupling has inverted the bands.", "Without spin–orbit coupling, the gap in r²SCAN+rVV10 of a compound of Pb, Bi or Po can be far wider than the real one, as it is in PbTe and Bi₂Te₃.", "With spin–orbit coupling a gap in r²SCAN+rVV10 is usually too narrow, unless the bands are inverted, so it needn't be nearer the real one than the gap without."], "caution": "Some of these results are doubtful; see the notes after them.", "structure": {"cell": {"a": 15.126, "b": 4.022, "c": 6.908, "beta": 115.02}, "sites": [["Bi", "4i", 0.2709, 0, 0.2772], ["Sn", "2a", 0, 0, 0], ["S", "4i", 0.127, 0, 0.4519], ["S", "4i", 0.3654, 0, 0.0074]], "relaxed_in": "r²SCAN+rVV10", "starting_structure": "a calculated one from the Alexandria database"}, "values": {"gap_slope_with_pressure_meV_per_GPa": null, "gap_slope_with_log_volume_eV": null, "least_direct_gap_slope_with_log_volume_eV": 0.74, "hydrostatic_bulk_modulus_GPa": 42.0}, "ground_state": {"method": "r²SCAN+rVV10", "program": "dft", "energy_above_hull_meV_per_atom": 88, "band_gap_eV": 0.55, "band_gap_with_spin_orbit_eV": 0.14, "magnetic_order": "none"}, "notes_on_the_results": {"notes": ["With 2% less and more volume (steps of 0.02 in ln V), and the shape and atoms relaxed, the pressure changes by +0.89 and −0.79 GPa, which is a bulk modulus of 42.0 GPa. Each 1% of volume changes a by 0.51%, b by 0.17% and c by 0.40%, and the angles too.", "The r²SCAN+rVV10 gap changes by −35 meV when squeezed and by +44 meV when stretched. Those make no single slope. The squeezed side alone gives a dE/d ln V of 1.76 eV and the stretched side 2.18, and neither counts as a result.", "The least direct gap changes by −13 meV when squeezed and by +17 meV when stretched, so its dE/d ln V is 0.74 eV and its dE/dP is −17.5 meV per GPa.", "A slope of under 1 eV in the volume is within the method's error, so even its sign is unsure.", "Spin–orbit coupling more than halves the gap in r²SCAN+rVV10, so these values, which leave it out, may be far off.", "The remaining notes are on the crystal's structure and ground state.", "Another structure of this formula, one built by analogy with a form of PbBi₂S₄, in space group Pnma, lies 66 meV per atom below the crystal."]}, "run_times": {"this_property": ["r²SCAN+rVV10 relaxation in a fixed cell, 7 runs (7 atoms, 192 k-points): from 6 s (5 steps) to 26 s (6 steps) on 16 vCPUs, summing to 96 s.", "r²SCAN+rVV10 single point with band energies, 2 runs (7 atoms, 135 k-points, bands at 66 k-points): 18 s each on 4 vCPUs (Intel Xeon).", "r²SCAN+rVV10 single point with band energies (7 atoms, 135 k-points, bands at 66 k-points): 3 s on 16 vCPUs (AMD EPYC).", "Together these used 29 vCPU-minutes."]}}